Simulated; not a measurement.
{"material": "amorphous SiO₂/largely crystalline HfO₂ with an oxide layer of Na", "family": "dipole layers between amorphous silica and largely crystalline hafnia", "design": {"dopant": "Na", "codopant": null, "share": 50}, "added_cations_1e14_per_cm2": {"Na": 7.26}, "method": "Learned potentials made this structure. NEP89 quenched the two films, and PET-MAD relaxed them, and then, with every mass set to 25 u, melted the middle of the stack at 5000 K, held it at 3200 K for 4.5 ps, cooled it to 1400 K in 9 ps and then to 100 K, and relaxed it. r²SCAN at 500 eV (PAW, Γ point, dipole correction) then relaxed it for up to 12 steps, towards 0.12 eV/Å. Atoms tagged 0 stayed where the potentials put them, and those tagged 2 moved as one body. The undoped stacks' and crystalline oxides' values were calculated beforehand in the DFT code, with the same PAW files. A threshold shift is the vacuum step of a blank, which is the same stack with a layer of HfO₂, less this stack's.", "check_against_measurements": "This method missed its check: for six elements, differences between mean shifts were 0.32 V off, where 0.25 was allowed and predicting no change gives 0.44. That supports a large change's direction, and not its size. The other quantities are unchecked. No measured shift was compared for Na.", "limits": "There is no silicon channel, gate metal or fixed charge, and the layer was put at the interface by hand. The potentials have no explicit long-range electrostatics. PET-MAD's energies favour large dipoles more than r²SCAN's do, so it probably exaggerates differences between layers. The slab's free faces can set its gap. The melt's height is fixed by an assumed volume for each oxide, which the added thickness mostly repeats.", "note": "This is one small glass. Its step scatters from glass to glass by 0.6 to 1.2 V, depending on the layer, so only the mean of many is a prediction. A state's shares are as the DFT code divides it among the atoms, and another division would give other shares.", "zero_of_the_shifts": "The blank only adds HfO₂ to HfO₂, which should shift nothing, yet its vacuum step lies 0.26 ± 0.05 V from that of the stack with no layer, for an unknown cause. So the zero of these shifts is unsure by about that much, and those from the blank were mostly more negative than the measured ones.", "threshold_shift_of_all_cells_V": {"mean": -1.595, "standard_error": 0.097, "cells": 127, "mean_from_the_stack_with_no_layer": -1.33}, "r2SCAN": {"vacuum_step_hafnia_less_silica_eV": 0.578, "slab_gap_eV": 3.595, "highest_filled_state_shares": {"O": 0.96, "Si": 0.0, "Hf": 0.04, "Na": 0.0}, "lowest_empty_state_shares": {"O": 0.62, "Si": 0.18, "Hf": 0.02, "Na": 0.18}, "threshold_shift_V": -2.483, "largest_force_left_eV_per_angstrom": 0.181, "dopants": {"Na": {"effective_coordination_number": 4.29, "oxygen_bond_angstrom": 2.402, "share_of_its_oxygens_on_Si": 0.62, "share_of_its_oxygens_on_Hf": 0.53}}, "Si_O_Si_bridges": 46, "oxygens_on_one_Si": 7, "O_O_bonds": 0}, "structure_from_the_learned_potentials": {"cell_angstrom": [10.5, 10.5, 28.0], "elements": "O O O O O Si O Si O O O O Si O Si O Si O Si O O O O Si O Si Si Si O Si O O O Si O Si Si O Si Si O O Si O O Si O Si O O O O O O O Si Si O O O O Si O O O O O O Si O O Si O Hf O O O O Hf Hf O O Hf O O Hf O O Hf O Hf O O O O O Hf O Hf O O O O O O O Hf O O O Hf Hf Hf O O Hf O Hf Hf O O O Hf Hf Hf O O O O O O Hf Hf Hf O O Hf O O O O O O Hf Na O Na O Na Na Na Na O Na Na O", "tags": "000101110101011001100000000101101110000000101101110011000101111110111101122221211211221121212222121122221221211221121212221111222112111211111212111111111111", "positions_angstrom": [[1.98, 3.914, 7.956], [7.871, 2.614, 8.074], [5.545, 5.747, 6.578], [5.434, 8.404, 10.599], [4.013, 0.08, 5.998], [1.104, 1.431, 12.134], [3.574, 4.48, 10.584], [0.966, 4.485, 11.714], [9.98, 6.447, 5.196], [8.583, 2.744, 14.105], [4.756, 4.007, 8.346], [4.458, 10.396, 11.656], [0.583, 4.335, 8.686], [7.405, 9.574, 9.535], [3.934, 8.751, 11.278], [0.914, 9.46, 8.935], [7.845, 2.907, 6.459], [1.611, 3.058, 11.825], [2.082, 10.475, 9.535], [8.814, 4.104, 5.938], [8.344, 1.584, 5.623], [6.611, 7.559, 8.255], [1.002, 4.284, 5.542], [5.262, 9.753, 6.614], [1.362, 9.98, 6.422], [8.335, 0.04, 6.146], [10.143, 5.045, 6.036], [9.815, 9.66, 13.069], [5.351, 8.254, 5.99], [6.431, 5.309, 11.935], [9.994, 1.852, 12.286], [2.798, 0.661, 8.249], [10.021, 4.5, 12.49], [8.031, 10.493, 10.711], [6.913, 0.803, 11.537], [9.176, 7.733, 5.834], [5.084, 4.227, 6.776], [10.095, 8.07, 7.131], [2.203, 3.553, 6.368], [0.196, 9.522, 7.487], [6.27, 3.27, 6.208], [4.989, 9.603, 8.201], [5.334, 1.228, 11.741], [9.394, 0.018, 7.401], [9.015, 0.929, 9.874], [4.886, 3.795, 9.938], [2.123, 1.965, 6.063], [3.531, 5.732, 11.633], [8.747, 9.545, 11.814], [2.226, 1.312, 13.367], [6.756, 10.362, 6.485], [8.835, 9.25, 5.217], [3.444, 7.085, 10.827], [5.155, 1.878, 13.186], [10.26, 2.956, 8.858], [2.582, 0.539, 6.65], [6.294, 7.138, 6.708], [2.917, 9.267, 10.129], [7.734, 7.048, 6.027], [6.155, 4.716, 10.407], [8.471, 3.26, 10.795], [8.939, 3.161, 12.485], [7.294, 4.204, 12.795], [2.081, 5.486, 12.405], [1.548, 1.021, 10.577], [10.331, 5.324, 7.639], [5.027, 2.287, 10.502], [0.726, 5.081, 10.139], [8.837, 2.458, 9.427], [4.882, 5.527, 12.551], [3.7, 4.014, 5.96], [6.039, 8.812, 9.18], [8.83, 2.161, 19.14], [1.854, 7.362, 21.276], [5.351, 0.678, 22.804], [0.103, 0.992, 20.978], [5.35, 3.486, 22.742], [10.443, 7.12, 16.802], [8.854, 2.111, 21.271], [2.678, 9.952, 13.982], [4.395, 10.255, 14.942], [1.851, 0.679, 22.799], [3.452, 8.486, 18.598], [3.828, 1.824, 16.65], [5.355, 8.739, 22.75], [5.355, 7.363, 21.28], [9.19, 4.685, 18.442], [0.759, 10.142, 12.518], [3.604, 10.027, 22.375], [2.387, 10.127, 18.466], [0.105, 10.029, 22.374], [7.293, 6.623, 11.804], [3.603, 0.993, 20.984], [8.854, 5.926, 22.801], [5.349, 5.925, 22.804], [7.108, 8.771, 20.799], [7.17, 3.305, 18.616], [0.103, 6.245, 20.982], [8.793, 1.278, 15.894], [1.862, 2.173, 19.119], [1.852, 5.925, 22.797], [3.603, 6.246, 20.981], [1.85, 3.486, 22.736], [7.103, 6.246, 20.988], [1.86, 7.284, 19.141], [3.597, 3.515, 20.786], [0.101, 4.775, 22.366], [5.418, 2.289, 19.088], [0.103, 8.766, 20.796], [1.238, 4.742, 18.069], [0.08, 6.291, 18.583], [3.599, 4.776, 22.368], [5.352, 2.111, 21.275], [4.948, 10.089, 18.231], [5.268, 3.705, 15.044], [7.105, 10.029, 22.38], [8.155, 5.675, 15.263], [1.852, 2.11, 21.268], [0.098, 3.135, 18.492], [1.857, 8.737, 22.745], [8.852, 3.487, 22.74], [0.098, 3.517, 20.783], [10.161, 8.77, 15.775], [5.216, 1.706, 15.255], [7.212, 4.095, 14.981], [9.447, 10.198, 16.948], [7.101, 3.52, 20.789], [7.104, 0.996, 20.99], [8.855, 8.738, 22.753], [8.832, 7.276, 19.169], [10.217, 2.466, 16.646], [7.102, 4.776, 22.373], [7.009, 6.869, 18.39], [3.617, 1.224, 18.482], [9.881, 8.198, 13.771], [8.858, 0.68, 22.801], [5.521, 9.328, 16.516], [4.013, 8.073, 16.754], [5.26, 7.407, 19.178], [3.441, 8.512, 12.817], [6.399, 5.035, 18.079], [3.612, 8.769, 20.794], [6.98, 8.038, 16.818], [8.855, 7.365, 21.281], [7.897, 6.141, 9.651], [6.741, 0.487, 15.794], [1.495, 7.427, 9.839], [7.442, 2.804, 16.602], [0.119, 10.173, 18.969], [6.655, 8.554, 12.655], [10.178, 4.857, 15.944], [3.481, 4.862, 18.871], [1.45, 9.354, 15.36], [8.934, 6.333, 13.302], [3.401, 3.393, 13.45], [9.304, 0.004, 14.358]]}, "structure_after_r2SCAN": {"cell_angstrom": [10.5, 10.5, 28.0], "elements": "O O O O O Si O Si O O O O Si O Si O Si O Si O O O O Si O Si Si Si O Si O O O Si O Si Si O Si Si O O Si O O Si O Si O O O O O O O Si Si O O O O Si O O O O O O Si O O Si O Hf O O O O Hf Hf O O Hf O O Hf O O Hf O Hf O O O O O Hf O Hf O O O O O O O Hf O O O Hf Hf Hf O O Hf O Hf Hf O O O Hf Hf Hf O O O O O O Hf Hf Hf O O Hf O O O O O O Hf Na O Na O Na Na Na Na O Na Na O", "tags": "000101110101011001100000000101101110000000101101110011000101111110111101122221211211221121212222121122221221211221121212221111222112111211111212111111111111", "positions_angstrom": [[1.98, 3.914, 7.956], [7.871, 2.614, 8.074], [5.545, 5.747, 6.578], [5.503, 8.598, 10.608], [4.013, 0.08, 5.998], [1.16, 1.505, 12.026], [3.582, 4.5, 10.568], [1.03, 4.548, 11.689], [9.98, 6.447, 5.196], [8.615, 2.773, 14.018], [4.756, 4.007, 8.346], [4.383, 10.421, 11.819], [0.583, 4.335, 8.686], [7.464, 9.6, 9.37], [3.961, 8.748, 11.223], [0.914, 9.46, 8.935], [7.845, 2.907, 6.459], [1.719, 3.153, 11.919], [2.05, 10.517, 9.526], [8.814, 4.104, 5.938], [8.344, 1.584, 5.623], [6.611, 7.559, 8.255], [1.002, 4.284, 5.542], [5.262, 9.753, 6.614], [1.362, 9.98, 6.422], [8.335, 0.04, 6.146], [10.143, 5.045, 6.036], [9.941, 9.648, 12.788], [5.351, 8.254, 5.99], [6.447, 5.348, 11.926], [10.066, 1.96, 12.2], [2.798, 0.661, 8.249], [10.093, 4.574, 12.475], [8.015, 10.476, 10.606], [6.84, 0.713, 11.411], [9.176, 7.733, 5.834], [5.084, 4.227, 6.776], [10.095, 8.07, 7.131], [2.203, 3.553, 6.368], [0.196, 9.522, 7.487], [6.27, 3.27, 6.208], [4.989, 9.603, 8.201], [5.308, 1.237, 11.679], [9.394, 0.018, 7.401], [9.018, 0.965, 9.871], [4.874, 3.777, 9.933], [2.123, 1.965, 6.063], [3.583, 5.798, 11.553], [8.733, 9.5, 11.678], [2.225, 1.274, 13.285], [6.756, 10.362, 6.485], [8.835, 9.25, 5.217], [3.597, 7.12, 10.678], [5.249, 2.003, 13.071], [10.26, 2.956, 8.858], [2.582, 0.539, 6.65], [6.294, 7.138, 6.708], [2.908, 9.364, 10.183], [7.734, 7.048, 6.027], [6.164, 4.643, 10.44], [8.47, 3.316, 10.78], [8.996, 3.255, 12.448], [7.417, 4.382, 12.822], [2.09, 5.664, 12.289], [1.627, 1.237, 10.442], [10.331, 5.324, 7.639], [4.957, 2.228, 10.406], [0.718, 5.061, 10.13], [8.838, 2.488, 9.429], [4.895, 5.572, 12.522], [3.7, 4.014, 5.96], [6.076, 8.838, 9.144], [9.162, 2.082, 18.731], [2.213, 7.308, 20.883], [5.71, 0.625, 22.411], [0.462, 0.938, 20.584], [5.709, 3.432, 22.348], [10.855, 7.112, 16.455], [9.213, 2.058, 20.878], [3.045, 10.043, 13.847], [4.824, 10.251, 14.666], [2.21, 0.625, 22.406], [3.812, 8.416, 18.217], [4.129, 1.765, 16.303], [5.714, 8.685, 22.357], [5.713, 7.309, 20.887], [9.496, 4.628, 18.201], [0.779, 10.195, 12.103], [3.963, 9.973, 21.982], [2.742, 10.058, 18.112], [0.464, 9.975, 21.98], [7.231, 6.705, 11.68], [3.962, 0.939, 20.59], [9.213, 5.872, 22.408], [5.708, 5.871, 22.41], [7.466, 8.717, 20.405], [7.552, 3.273, 18.305], [0.462, 6.191, 20.588], [9.064, 1.215, 15.641], [2.2, 2.14, 18.718], [2.211, 5.871, 22.404], [3.962, 6.192, 20.588], [2.209, 3.432, 22.343], [7.462, 6.193, 20.595], [2.238, 7.183, 18.746], [3.956, 3.461, 20.393], [0.46, 4.721, 21.973], [5.763, 2.28, 18.713], [0.462, 8.712, 20.402], [1.522, 4.695, 17.58], [0.429, 6.254, 18.212], [3.958, 4.722, 21.974], [5.711, 2.057, 20.881], [5.306, 10.044, 17.935], [5.56, 3.783, 14.932], [7.464, 9.975, 21.986], [8.635, 5.763, 15.114], [2.211, 2.057, 20.875], [0.431, 3.102, 18.101], [2.215, 8.683, 22.352], [9.211, 3.433, 22.347], [0.457, 3.463, 20.39], [10.467, 8.733, 15.442], [5.66, 1.787, 15.08], [7.472, 4.281, 15.124], [9.804, 10.146, 16.654], [7.46, 3.466, 20.395], [7.462, 0.942, 20.597], [9.214, 8.684, 22.36], [9.188, 7.248, 18.76], [10.482, 2.503, 16.256], [7.46, 4.722, 21.979], [7.415, 6.794, 17.93], [3.952, 1.165, 18.151], [10.205, 8.16, 13.38], [9.217, 0.626, 22.408], [5.903, 9.318, 16.221], [4.379, 8.058, 16.372], [5.654, 7.264, 18.747], [3.397, 8.419, 12.721], [6.946, 4.948, 17.294], [3.971, 8.715, 20.401], [7.381, 8.024, 16.435], [9.213, 7.311, 20.888], [7.903, 6.065, 9.602], [7.115, 0.362, 15.463], [1.256, 7.922, 11.159], [7.584, 2.586, 16.359], [0.486, 10.12, 18.596], [6.623, 8.666, 12.67], [10.709, 4.895, 15.433], [3.687, 4.82, 18.486], [1.741, 9.384, 15.118], [8.934, 6.415, 13.092], [3.472, 3.374, 13.62], [9.518, -0.06, 14.113]]}, "run_times": ["melt and quench of 2 cells with the learned potential PET-MAD, 64 runs (156 atoms): 2,113 to 5,849 s each on 4 vCPUs (AMD EPYC, Intel Xeon).", "r²SCAN relaxation, 127 runs (156 atoms): 108 to 734 s each on 16 vCPUs (AMD EPYC, Intel Xeon).", "HSE06 single point, 4 runs (156 atoms): 373 to 751 s each on 16 vCPUs (AMD EPYC, Intel Xeon)."]}